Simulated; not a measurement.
{"formula": "Tl2CaCeS4", "space_group": "P2/m", "property": "band gap", "method": {"name": "HSE06, without phonons or spin–orbit coupling, but for the values that name the coupling", "program": "dft", "known_error": "In our three tests on gaps that end in an empty f level, HSE06 without spin–orbit coupling lay 0 to 1.1 eV above the measured optical gap."}, "notes": ["The change that spin–orbit coupling makes to the gap is from HSE06 made self-consistent with it.", "Coordinates of k are in the reciprocal axes of the conventional cell.", "The remaining notes are on the crystal's structure and ground state.", "r²SCAN leaves the 4f electron of trivalent Ce at the Fermi level, which can make an insulator a metal. A partly filled 4f shell has several states in r²SCAN, and a calculation can end in one that is up to 0.1 eV per atom above the lowest."], "caution": "The crystal's structure or ground state is in some doubt; see the notes after the results.", "values": {"band_gap_eV": 1.14, "gap_type": "indirect", "valence_top_at": "zone-boundary point k = (0, 0, 0.5)", "conduction_bottom_at": "zone-boundary point k = (0, 0.5, 0)", "least_direct_gap_eV": 1.51, "least_direct_gap_at": "zone-boundary point k = (0, 0, 0.5)", "band_gap_with_spin_orbit_eV": 1.01, "least_direct_gap_with_spin_orbit_eV": 1.39}, "structure": {"cell": {"a": 6.985, "b": 4.111, "c": 7.736, "beta": 107.71}, "sites": [["Tl", "1a", 0, 0, 0], ["Tl", "1e", 0.5, 0.5, 0], ["Ca", "1f", 0, 0.5, 0.5], ["Ce", "1g", 0.5, 0, 0.5], ["S", "2m", 0.2481, 0, 0.7021], ["S", "2n", 0.275, 0.5, 0.2969]], "relaxed_in": "r²SCAN+rVV10", "starting_structure": "a calculated one from the Alexandria database"}, "ground_state": {"method": "r²SCAN+rVV10", "program": "dft", "energy_above_hull_meV_per_atom": 30, "band_gap_eV": 0.48, "band_gap_with_spin_orbit_eV": 0.33, "magnetic_order": "none"}, "notes_on_the_results": {"notes": ["The coupling changes the ground state's gap by at most a third, and on average narrows its direct gaps by under a third of the least one, so the bands are taken not to be inverted by it.", "The remaining notes are on the crystal's structure and ground state.", "Its Ce comes out tetravalent, with no moment, which is doubtful in a compound without N, O, F or Cl: in our tests Ce was trivalent in all 30 such compounds that had a gap and a measured structure, though most of their formulas ask for that. So the real crystal, if it exists, may have moments on Ce, and then a narrower gap or none, whatever the method's usual error."]}, "run_times": {"this_property": ["HSE06 single point with band energies, 2 runs (8 atoms): 56 s (45 k-points, bands at 8 k-points) and 2.6 min (72 k-points, bands at 5 k-points) on 16 vCPUs.", "HSE06+SOC single point with band energies (8 atoms, 45 k-points, bands at 3 k-points): 3.6 min on 16 vCPUs (AMD EPYC).", "Together these used 1.9 vCPU-hours."]}}